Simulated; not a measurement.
{"formula": "LiTmSiO4", "space_group": "Pnma", "property": "lattice thermal conductivity", "of": {"temperature_K": 300}, "method": {"name": "the phonons' Boltzmann equation with three-phonon, four-phonon and isotope scattering, and wave-like tunnelling between branches, on forces from r²SCAN", "program": "Our DFT code, phono3py 4.13 and FourPhonon 1.3, with our own scripts for the force constants", "known_error": "In our tests near 300 K, some in PBEsol, crystals that were too anharmonic for this method or had imaginary modes came out at 0.3 to 4 times the measured value."}, "notes": ["The crystal is taken as perfectly ordered, and any mixing of its elements on one kind of site, as in a solid solution, would usually lower the conductivity, and greatly if their masses differ widely.", "An element's sites are numbered in the order in which the structure lists them.", "Wavevectors q are in the reciprocal axes of the conventional cell.", "Our tests of these vibrations against measurement had no crystal with a partly filled 4f shell in the core.", "The remaining notes are on the crystal's structure and ground state.", "A real form can lie above another if it is made at high pressure or temperature. DFT can also misrank two forms, as r²SCAN puts rutile above anatase, and hcp Co above bcc.", "Tm is calculated as trivalent, with its 4f electrons held in the core, so their moment and levels are left out. Its PAW file is pslibrary's, regenerated with an added f projector that was set by agreement with VASP.", "Tm's empty 4f level may really lie below the conduction band, and narrow the gap.", "The gap in r²SCAN is usually too narrow, unless a real 4f level lies inside it."], "caution": "Some of these results are doubtful; see the notes after them.", "structure": {"cell": {"a": 10.71, "b": 6.21, "c": 4.88}, "sites": [["Li", "4a", 0, 0, 0], ["Tm", "4c", 0.2232, 0.25, 0.4761], ["Si", "4c", 0.413, 0.25, 0.9138], ["O", "4c", 0.052, 0.25, 0.7166], ["O", "4c", 0.4037, 0.25, 0.2423], ["O", "8d", 0.1621, 0.5455, 0.2706]], "relaxed_in": "r²SCAN", "starting_structure": "a calculated one from the Materials Project"}, "values": {"conductivity_W_per_m_K": null}, "ground_state": {"method": "r²SCAN", "program": "our DFT code", "energy_above_hull_meV_per_atom": 9, "magnetic_order_without_4f_moments": "none"}, "notes_on_the_results": {"notes": ["The conductivity isn't settled, since the calculation gives its phonons a mean width of 18.2% of their frequencies, counting none as over 100%, which is too wide for the method, whose limit is 8%. That width may be the method's error, since the crystal has stiff bonds, with phonons up to 1074 cm⁻¹, and where such bonds swing, as in a molecular ion, this method can overstate four-phonon scattering. Without four-phonon scattering, whose calculated rates are unsure once they are so high, the mean width would be 5.6%. The fitted force constants give no imaginary phonon.", "The solution itself came to 1.54 W/(m K), as a mean over directions. That and the figures below may be far off, and count as no values. In our tests, crystals that were too anharmonic mostly came out at 0.4 to 0.9 times their measured conductivities, but CuI at 4 times. The force constants were fitted to the forces in 50 randomly displaced supercells, with Born charges found by perturbation theory in our DFT code with r²SCAN.", "By direction, the solution came to 1.36 W/(m K) along a, 1.85 along b and 1.40 along c.", "The heat capacity is 2.54 MJ/(m³ K). In displacements as large as classical thermal motion's, the cubic forces are 14% of the harmonic ones. The strongest bonds set that figure, which says little of a loosely held atom. Over all the modes, most of which carry little heat, the phonons' widths are on average 18.2% of their frequencies, and would be 5.6% without four-phonon scattering. Four-phonon collisions make 22% of the scattering of those that carry the heat.", "Half of the heat is carried by phonons below 46 cm⁻¹, and nine tenths below 519, in a spectrum that reaches 1074 and whose widest gap runs from 646 to 816. Half is carried by free paths of over 14 nm, in modes that hold 0.46% of the heat capacity. Half is carried by phonons that are faster than 2.6 km/s, and half by those that live longer than 5.4 ps. These medians follow whichever modes still carry the heat, so more scattering can raise them.", "By frequency, in steps of 100 cm⁻¹ from zero, the shares of the heat are 77, 3, 3, 4, 3, 2, 1, 0 and 3%, with 4% above 900. By branch, counted from the lowest at each wavevector, the first 6 carry 17, 37, 15, 5, 2 and 1%, and the other 78 together 23%.", "These are the 8 modes with the largest shares of the heat on this mesh of 189 wavevectors, each with its number of equivalent wavevectors, its frequency, speed and lifetime, and their joint share: branch 3 at q = (0, 1/7, 0), ×2, 46 cm⁻¹, 5.7 km/s, 10 ps, 6.6%; branch 2 at q = (1/3, 0, 0), ×2, 33 cm⁻¹, 3.0 km/s, 19 ps, 5.3%; branch 2 at q = (0, 1/7, 0), ×2, 25 cm⁻¹, 3.2 km/s, 26 ps, 5.2%; branch 2 at q = (0, 1/7, 1/9), ×4, 35 cm⁻¹, 3.1 km/s, 15 ps, 5.0%; branch 2 at q = (1/3, 1/7, 0), ×4, 39 cm⁻¹, 2.6 km/s, 16 ps, 4.9%; branch 2 at q = (1/3, 0, 1/9), ×4, 40 cm⁻¹, 2.8 km/s, 11 ps, 4.0%; branch 2 at q = (1/3, 1/7, 1/9), ×8, 46 cm⁻¹, 2.6 km/s, 6.0 ps, 3.1%; branch 3 at q = (0, 0, 1/9), ×2, 42 cm⁻¹, 5.1 km/s, 5.7 ps, 2.8%. The modes nearest Γ also stand for the longer waves that the mesh misses, so their shares, and those of the lowest frequencies, depend on the mesh. The four-phonon rates are sampled at random, so the lifetime and share of a mode that is scattered mostly that way can be far off.", "It would be 33% higher without four-phonon scattering, 1% higher with one isotope of each element, and the same by relaxation times. Tunnelling between modes gives 30% of it, or 0.46 W/(m K), which is left out of the shares of the heat above. Our own correction for the longest sound waves, which phono3py's mesh samples poorly, gives 14% of the conductivity. In grains of 100 nm, whose walls scatter every phonon, it is 1.32 W/(m K), or 86% as much. That includes 0.46 W/(m K) of tunnelling, which was calculated again with the walls' scattering added to the modes' widths. Of the heat in those grains, tunnelling aside, half is carried below 56 cm⁻¹ and nine tenths below 619, and the lowest three branches carry 63%. With tunnelling, the conductivity within such a grain is 1.16 W/(m K) along a, 1.55 along b and 1.26 along c. Tunnelling isn't calculated again for the mean values without four-phonon scattering and with one isotope of each element, but is held at 0.46 W/(m K).", "By the fitted force constants, the lowest optical mode at Γ is 71 cm⁻¹, moving the atoms mostly along c, with 77% of its kinetic energy on Tm and 17% on O (12% on O3); and the lowest mode of the waves that double the cell, at q = (1/2, 0, 0), is 43 cm⁻¹, moving the atoms mostly along c, with 70% of its kinetic energy on Tm and 20% on O (11% on O3). A mode can be low because its atoms are heavy, so these shares needn't show which atom is held most loosely.", "At 300 K its phonons are strongly damped. Heat then also shifts their frequencies, which is left out, and can change the value by a third or more. The widths and the four-phonon share may be too high, and the conductivity too low, since the crystal has stiff bonds, with phonons up to 1074 cm⁻¹, and where such bonds swing, as in a molecular ion, this method can overstate four-phonon scattering. The 4f levels of Tm, which scatter phonons and hold heat in a real crystal, are left out.", "A separate calculation of its harmonic spectrum, by frozen waves, found no imaginary mode at its own wavevectors.", "The remaining notes are on the crystal's structure and ground state.", "The crystal lies 9 meV per atom above another structure of this formula, one built by analogy with a form of LiYSiO₄, in space group P2_1/c."]}, "run_times": {"this_property": ["Drawing of randomly displaced supercells: 2 s on 4 vCPUs (AMD EPYC).", "Our DFT code, r²SCAN single point, 54 runs: from 8 s (84 atoms, 4 k-points) to 24 s (140 atoms, 6 k-points) on 16 vCPUs (AMD EPYC), summing to 13 min.", "Our DFT code, r²SCAN DFPT permittivity and Born charges with their ground state (28 atoms, 36 k-points): 96 s on 16 vCPUs (AMD EPYC).", "phono3py and FourPhonon, phonon Boltzmann transport with three-phonon scattering and randomly sampled four-phonon processes, after a fit of force constants to given forces (28 atoms, 189 three-phonon q-points): 4.4 min on 16 vCPUs (AMD EPYC).", "Together these used 5.0 vCPU-hours."]}}